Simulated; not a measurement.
{"formula": "Ir4Sn3Si", "space_group": "Pm", "property": "optical response and colour of a metal", "method": {"name": "r²SCAN", "program": "dft", "known_error": "In our tests on 21 metals, its reflectance near 633 nm missed the measured one by 4 percentage points in the median, but by 19 to 28 in copper, TiN and AuAl₂, and in an earlier test by 38 in VN."}, "notes": ["The spectrum is that of independent particles, without local fields or spin–orbit coupling. The free electrons' damping isn't calculated, but taken as 0.1 eV. The transitions between bands are smeared by 0.1 eV, and their lifetimes, which would smooth peaks and dips, are left out.", "A reflectance is a flat surface's at normal incidence, and the colour is that of its mirror reflection in daylight. They and ε are means over polarisations. The film is free-standing and has that mean ε, and the sunlight is AM1.5G. The sphere is far smaller than the wavelength, and a value for a range is a mean over photon energy.", "The lowest plasmon is taken as the first energy at which ε₁ rises through zero with an ε₂ under 2, or under 5 if that zero is sharp. The strongest peak of energy loss can lie far higher. Over 8 eV ε₁ often grazes zero, so the plasmon can be many eV wide, and another zero could have counted. Its energy hasn't been tested against measurement."], "structure": {"cell": {"a": 5.702, "b": 3.857, "c": 6.585, "beta": 90.39}, "sites": [["Ir", "1a", 0, 0, 0], ["Ir", "1a", 0.4715, 0, 0.9626], ["Ir", "1b", 0.0018, 0.5, 0.5004], ["Ir", "1b", 0.4722, 0.5, 0.5588], ["Sn", "1a", 0.2716, 0, 0.3323], ["Sn", "1a", 0.7651, 0, 0.6591], ["Sn", "1b", 0.7117, 0.5, 0.1709], ["Si", "1b", 0.2038, 0.5, 0.8454]], "relaxed_in": "r²SCAN", "starting_structure": "a calculated one from the Open Quantum Materials Database"}, "values": {"unscreened_plasma_energy_of_free_electrons_eV": 5.18, "least_unscreened_plasma_energy_over_polarisations_eV": 3.63, "polarisation_of_plasmon_and_onset": "in the direction in which the crystal conducts best", "lowest_plasmon_eV": 18.42, "interband_onset_eV": null, "reflectance_percent": {"450 nm": 48, "550 nm": 50, "633 nm": 54, "650 nm": 55}, "permittivity_at_633_nm": {"ε1": -2.4, "ε2": 17}, "interband_ε2": {"0.5 eV": 33, "0.75 eV": 18, "1 eV": 20, "1.25 eV": 23, "1.5 eV": 22, "2 eV": 16, "3 eV": 11, "5 eV": 11}, "plasmonic_quality_−ε1/ε2_at_633_nm": 0.14, "colour_CIELAB": {"L*": 76, "a*": 1, "b*": 3, "C*": 3}, "sunlight_absorbed_by_an_opaque_piece_percent": 44, "daylight_through_a_10_nm_film_percent": 29, "width_of_hyperbolic_range_eV": 0.0, "absorption_of_a_small_sphere_in_water_um2_per_um3": {"400 to 700 nm": 16, "700 to 1350 nm": 5.7}, "mean_interband_ε2_from_800_to_2500_nm": 22}, "ground_state": {"method": "r²SCAN", "program": "dft", "energy_above_hull_meV_per_atom": 92, "magnetic_order": "none"}, "notes_on_the_results": {"notes": ["The free electrons' plasma energy is 5.18 eV (6.1 along b, 5.5 along c and 3.6 along a). The plasmon is given for light polarised in the direction in which the crystal conducts best. That polarisation's ε₁ first rises through zero at 3.67 eV, but with an ε₂ of 7.8 that is too damped to count as a plasmon. The lowest zero that is sharp, or has little loss, is the plasmon at 18.42 eV.", "Up to 8 eV, the mean ε₂ of the transitions between bands has local peaks of 23 at 1.2 eV and 12 at 5.7 eV. For light polarised in the direction in which the crystal conducts best, the ε₂ of the transitions between bands is already over 1 at 0.3 eV, the lowest energy that is looked at, so no onset is given. A clear window, in which it stays under 1 just above the plasmon, is looked for only where the plasmon lies under 5 eV.", "At 633 nm, by axis, ε is −11 + 18i along b, −2.4 + 19i along c and 6.1 + 13i along a. Depending on the polarisation, the reflectance runs from 41 to 66%, a contrast of 24 points by the unrounded values.", "The absorption of a small sphere of it in water has no strong, clear peak between 0.5 and 5 eV, but rises to 35 μm² per μm³ by 5 eV. The sphere's plasmon needs ε₁ near −3.5 and a small ε₂.", "From 0.91 eV to 3.72 eV, ε₁ is negative for one polarisation and positive for another, and that is the widest of several such stretches. But to count as hyperbolic it has to be larger in size than ε₂ in both, and no such range is 0.05 eV wide. Within that stretch it comes nearest at 2.08 eV, where ε is −7.7 + 16i along b and 6.0 + 12i along a."]}, "run_times": {"this_property": ["r²SCAN single point with independent-particle optics (8 atoms, 400 k-points, 200-point k-mesh for the optics, 122 bands, k·p interpolation between the k-points): 93 s on 4 vCPUs (AMD EPYC)."]}}